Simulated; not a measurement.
{"formula": "Nb3Mo2Fe", "space_group": "Cmmm", "property": "magnetic ordering temperature, exchange couplings and magnons", "method": {"name": "r²SCAN linear response, with a classical Monte Carlo", "program": "The DFT code and UppASD 6.0.2"}, "notes": ["The spins are turned slightly, with all the electrons free to relax, and the energy is mapped on E = −Σ J e·e over pairs of unit vectors, so a positive J favours parallel spins.", "The Curie–Weiss temperature is much rougher than an ordering temperature, and can have the wrong sign where couplings compete.", "A coupling's neighbours are the number of such pairs that an atom of its first site has, on average.", "An element's sites are numbered as they come in the structure.", "The remaining notes are on the crystal's structure and ground state.", "r²SCAN puts the magnetic metals Cr, Fe and Co too low in energy beside many of their compounds, so one that has been made can seem unstable, most of all where that element is among its competing phases.", "r²SCAN can give a metal moments that are too large, or that the real one lacks, and can choose the wrong order."], "structure": {"cell": {"a": 4.512, "b": 13.553, "c": 6.325}, "sites": [["Nb", "4k", 0, 0, 0.2509], ["Nb", "8n", 0, 0.3326, 0.2525], ["Mo", "2b", 0.5, 0, 0], ["Mo", "2c", 0.5, 0, 0.5], ["Mo", "4i", 0, 0.1674, 0], ["Fe", "4j", 0, 0.1671, 0.5]], "relaxed_in": "r²SCAN", "starting_structure": "a calculated one from the Alexandria database"}, "values": {"curie_temperature_K": 538, "mean_field_temperature_K": 688, "curie_weiss_temperature_K": 688, "model_keeps_the_order": true, "magnon_bandwidth_meV": 456, "spin_wave_stiffness_meV_Å2": 1370, "exchange_stiffness_pJ_per_m": 7.7, "mean_spins_with_what_they_induce_μB": {"Fe": 1.36}, "chief_couplings": [{"pair": "Fe–Fe", "distance_Å": 3.18, "neighbours": 2, "J_meV": 42.0}, {"pair": "Fe–Fe", "distance_Å": 4.51, "neighbours": 2, "J_meV": -2.4}, {"pair": "Fe–Fe", "distance_Å": 4.53, "neighbours": 1, "J_meV": 4.1}, {"pair": "Fe–Fe", "distance_Å": 6.33, "neighbours": 2, "J_meV": 8.8}, {"pair": "Fe–Fe", "distance_Å": 6.39, "neighbours": 2, "J_meV": 18.0}, {"pair": "Fe–Fe", "distance_Å": 7.77, "neighbours": 6, "J_meV": 2.8}]}, "ground_state": {"method": "r²SCAN", "program": "dft", "energy_above_hull_meV_per_atom": 60, "magnetic_order": "ferromagnetic"}, "notes_on_the_results": {"notes": ["In this calculation it is a metal. The moments on Nb1 (0.26 μB), Nb2 (0.34 μB) and Mo2 (0.11 μB) count as induced, and not as spins. Induced moments are by Hirshfeld's partitioning.", "All of one atom's couplings add up to: Fe +178 meV. The model fades them out between 12 and 24 Å, and each sum is of the faded ones, though the chief couplings are given whole.", "In the model this order is stable against every small turn, so no spiral, canting or other order lies lower.", "The magnons are from linear spin-wave theory without anisotropy. Their stiffness is the geometric mean of three principal values that run from 1200 to 1600 meV Å². The higher magnons would be broadened by the electrons' spin flips.", "The response is on a k-mesh of 576 points, with a smearing of 0.1 eV.", "A metal's distant couplings converge slowly. In our test on 142 metals of up to 16 atoms, by the force theorem, a k-mesh 1.5 times as fine, with the couplings faded out by 36 Å, changed the mean-field temperature by a median 1%. It changed those stiffnesses and magnon speeds that we would give as values by a median 3%, and one in ten by over 14%, and it reversed the order's stability against small turns in 9 of the metals."]}, "run_times": {"this_property": ["r²SCAN single point (12 atoms, 72 k-points, spin-polarised, light settings): 18 s on 4 vCPUs (AMD EPYC).", "r²SCAN single point with exchange couplings (12 atoms, 576 k-points, spin-polarised): 9.8 min on 16 vCPUs (Intel Xeon).", "UppASD, classical Heisenberg Monte Carlo temperature scan with the model's ground state and spin waves (2 spins and 606 couplings per cell, supercells of some thousands of spins): 5.4 min on 2 vCPUs (AMD EPYC).", "Together these used 2.8 vCPU-hours."]}}